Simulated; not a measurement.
{"formula": "HgCdTe2", "space_group": "I-42d", "property": "large polarons", "method": {"name": "r²SCAN+rVV10, by Fröhlich's model and Feynman's solution of it, from the band masses, the Born charges and the vibrations at Γ, with the response to a field in r²SCAN", "program": "dft", "known_error": "In our tests on six simple semiconductors and halides, the electrons' coupling lay within 20% of the value that follows from measurements in five (listed by Devreese, arXiv:cond-mat/0004497) and was half of it in CuCl (whose measured phonon we took from memory), and holes, edges of d or f bands and compounds of Pb, Bi or Po weren't tested."}, "notes": ["Spin–orbit coupling is left out. Where an edge is made of the levels of Hg or Te, other than s levels, it can change that carrier's mass severalfold, and the other values change with the mass.", "Masses are in electron masses, at the polar phonons' energy from each band edge, and α is the Fröhlich coupling. The model leaves out short-range forces, which can trap a carrier whatever its α.", "The remaining notes are on the crystal's structure and ground state.", "The ground state's two gaps alone don't show whether spin–orbit coupling has inverted the bands.", "With spin–orbit coupling a gap in r²SCAN+rVV10 is usually too narrow, unless the bands are inverted, so it needn't be nearer the real one than the gap without."], "caution": "Some of these results are doubtful; see the notes after them.", "structure": {"cell": {"a": 6.517, "c": 13.057}, "sites": [["Hg", "4a", 0, 0, 0], ["Cd", "4b", 0, 0, 0.5], ["Te", "8d", 0.251, 0.25, 0.125]], "relaxed_in": "r²SCAN+rVV10", "starting_structure": "a calculated one from the Open Quantum Materials Database"}, "values": {"electron_frohlich_coupling": null, "electron_polaron_binding_meV": null, "electron_polaron_mass_m_e": null, "hole_frohlich_coupling": null, "hole_polaron_binding_meV": null, "hole_polaron_mass_m_e": null, "mean_longitudinal_polar_phonon_meV": null}, "ground_state": {"method": "r²SCAN+rVV10", "program": "dft", "energy_above_hull_meV_per_atom": 5, "magnetic_order": "none"}, "notes_on_the_results": {"notes": ["A polar vibration is so soft that the coupling depends on small errors in the forces. The lowest polar one lies at 18 cm⁻¹, and its kinetic energy is 63% Hg, 25% Te and 13% Cd. Adding (2.5 meV)² to the square of each vibration's energy changes the coupling by more than our limit of 8%.", "ε∞ is 10.53 and ε₀ is 16.1, and 1/ε∞ − 1/ε₀, as a mean over directions, is 0.0328. The longitudinal polar modes that screen most lie between 5 and 20 meV. One mean stands for them only roughly. Of all this, only ε∞ counts as a value.", "Electrons, at Γ: the conductivity mass is 0.032, and α uses ⟨√m⟩² = 0.032. Summed over the polar modes, α is 0.19, and with a mean phonon of 14 meV the length √(ħ/2mω) is 91.7 Å. The polaron is bound by 2.7 meV, and its mass is 0.033. None of these numbers for the electrons counts as a value, since they rest on that soft vibration.", "Holes, at Γ: the conductivity mass is 0.59, and α uses ⟨√m⟩² = 0.42, over 3 bands. Summed over the polar modes, α is 0.69, and with a mean phonon of 14 meV the length √(ħ/2mω) is 25.1 Å. The polaron is bound by 9.9 meV, and its mass is 0.67. By direction and band, the masses run from about 0.030 to 2.0 or more, so one mass stands for them only roughly. None of these numbers for the holes counts as a value, since they rest on that soft vibration.", "The lowest vibration at Γ, at 18 cm⁻¹, is too near zero to tell whether the crystal would distort.", "With so narrow a calculated gap, ε∞ and a light band's mass can be far off, and the polarons' values with them.", "The remaining notes are on the crystal's structure and ground state.", "In r²SCAN+rVV10, a gap as narrow as this crystal's is often half the real one, or less."]}, "run_times": {"this_property": ["r²SCAN+rVV10 finite-difference Γ-point phonons with their ground state (8 atoms, 147 k-points): 69 s on 16 vCPUs (AMD EPYC).", "r²SCAN DFPT permittivity and Born charges with their ground state (8 atoms, 147 k-points, further k-points of its own for the field's response): 61 s on 16 vCPUs (AMD EPYC).", "r²SCAN+rVV10 single point with band energies (8 atoms, 75 k-points, bands at 49 k-points): 25 s on 4 vCPUs (AMD EPYC).", "Together these used 36 vCPU-minutes."]}}